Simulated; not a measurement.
{"formula": "ScNi4As2", "space_group": "P4_2/mnm", "property": "orbital make-up of the electronic states", "method": {"name": "r²SCAN, with Löwdin's projections of the states", "program": "our DFT code", "known_error": "In our tests on 61 crystals, our DFT code and VASP agreed within 0.05 eV on a centre and 1 point on a share nine times in ten, but another choice of orbitals often changes a share by 10 to 60% of itself, and typically moves a centre by 0.1 eV, or by 0.3 for an early metal's d and 0.7 for a metal's p."}, "notes": ["Our DFT code projects the states on free atoms' orbitals, made orthogonal by Löwdin's method, and our own script averages over energy, so counts and shares are approximate.", "A shell's centre is the mean energy of the middle 80% of its filled states, over all its element's atoms, and its marks are the means around their 10% and 90% points. Its count includes its share of the bonds, so a formally empty shell has one too.", "Energies are from the Fermi level, and states are counted down to −12 eV, or −17 for Sc 3d, As 4s and As 4p. A shell may have gaps between its marks, so its centre is a mean and needn't be a level. Weight in a distant band can pull a mark far out, and the centre too.", "Densities of states are of both spins, and are converged to about 5%, except beside narrow peaks and in dips. Those at the Fermi level are averaged over about 0.1 eV, so beside a steep edge they take in its tail.", "The rest of the states lies in shells that aren't named, such as most elements' outer s, or in no orbital, as between the atoms. Most metals' empty p shells aren't projected on, so their neighbours' counts and shares take in part of that weight.", "The d shell of Sc is wide enough to take in part of the neighbours' states, so its weight in the filled states and at the Fermi level can be too high."], "values": {"filled_shells": {"Sc 3d": {"electrons_per_atom": 2.0, "centre_eV": -2.63, "lower_mark_eV": -7.8, "upper_mark_eV": -0.4}, "Ni 3d": {"electrons_per_atom": 8.9, "centre_eV": -2.08, "lower_mark_eV": -4.0, "upper_mark_eV": -0.7}, "As 4s": {"electrons_per_atom": 1.6, "centre_eV": -12.7, "lower_mark_eV": -13.4, "upper_mark_eV": -8.6}, "As 4p": {"electrons_per_atom": 3.9, "centre_eV": -5.04, "lower_mark_eV": -7.0, "upper_mark_eV": -1.7}}, "states_at_the_fermi_level_per_eV_per_atom": 0.63, "mean_states_per_eV_per_atom_in_ranges_from_the_fermi_level": {"−1.5 to 0 eV": 1.27, "−0.3 to 0 eV": 0.62, "0 to 0.3 eV": 0.75, "0 to 1.5 eV": 0.45}, "shares_at_the_fermi_level_percent": {"Ni 3d": 66, "As 4p": 15, "Sc 3d": 14, "As 4s": 1, "the rest": 4}, "states_at_the_fermi_level_per_eV_per_atom_of_its_element": {"Sc 3d": 0.63, "Ni 3d": 0.72, "As 4s": 0.019, "As 4p": 0.32}}, "structure": {"cell": {"a": 7.046, "c": 3.71}, "sites": [["Sc", "2a", 0, 0, 0], ["Ni", "8i", 0.1551, 0.589, 0], ["As", "4f", 0.2827, 0.2827, 0]], "relaxed_in": "r²SCAN", "starting_structure": "a calculated one from the Materials Project"}, "ground_state": {"method": "r²SCAN", "program": "our DFT code", "energy_above_hull_meV_per_atom": 0, "magnetic_order": "none"}, "notes_on_the_results": {"notes": ["Within 1.5 eV of the Fermi level the density of states, per eV and atom and averaged over about 0.1 eV, is highest (1.98) at −1.10 eV. Within 1.5 eV of the Fermi level it is lowest (0.25) at the upper end of that range."]}, "run_times": {"this_property": ["Our DFT code, r²SCAN single point with density of states (14 atoms, 250 k-points, 1,800-point k-mesh for the density of states): 26 s on 16 vCPUs (AMD EPYC)."]}}